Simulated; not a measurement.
{"formula": "Cs2PdSe2", "space_group": "Immm", "property": "band gap under pressure", "method": {"name": "r²SCAN+rVV10, from cells of slightly less and more volume with the shape and atoms relaxed, at 0 K", "program": "dft", "known_error": "In our tests of r²SCAN on nine mostly stiff crystals without moments, the gap's dE/d ln V was on average 1.0 eV from the measured one and its dE/dP 7 meV per GPa, though a soft crystal's error per GPa can be many times that."}, "caution": "Some of these results are doubtful; see the notes after them.", "values": {"gap_slope_with_pressure_meV_per_GPa": -3.4, "gap_slope_with_log_volume_eV": 0.1, "least_direct_gap_slope_with_log_volume_eV": -1.03, "hydrostatic_bulk_modulus_GPa": 30.4}, "structure": {"cell": {"a": 3.837, "b": 7.784, "c": 10.612}, "sites": [["Cs", "4i", 0, 0, 0.3064], ["Pd", "2b", 0, 0.5, 0.5], ["Se", "4g", 0, 0.2071, 0]], "relaxed_in": "r²SCAN+rVV10", "starting_structure": "a calculated one from the Open Quantum Materials Database"}, "ground_state": {"method": "r²SCAN+rVV10", "program": "dft", "energy_above_hull_meV_per_atom": 0, "band_gap_eV": 1.08, "magnetic_order": "none"}, "notes_on_the_results": {"notes": ["With 2% less and more volume (steps of 0.02 in ln V), and the shape and atoms relaxed, the pressure changes by +0.64 and −0.58 GPa, which is a bulk modulus of 30.4 GPa. Each 1% of volume changes a by 0.19%, b by 0.47% and c by 0.34%.", "The r²SCAN+rVV10 gap changes by −3 meV when squeezed and by +1 meV when stretched, so dE/d ln V is 0.10 eV and dE/dP is −3.4 meV per GPa. The two sides differ, so that slope is rough.", "The least direct gap changes by +21 meV when squeezed and by −21 meV when stretched, so its dE/d ln V is −1.03 eV and its dE/dP is 34.1 meV per GPa.", "A slope of under 1 eV in the volume is within the method's error, so even its sign is unsure.", "The remaining notes are on the crystal's structure and ground state.", "Learned potentials relaxed some other structures of this formula and put them higher, and DFT didn't calculate them, so one may still be lower.", "At its size, the gap in r²SCAN+rVV10 is typically 20 to 40% too narrow, by our tests, and can be under half the real one."]}, "run_times": {"this_property": ["r²SCAN+rVV10 relaxation in a fixed cell, 6 runs (5 atoms, 288 k-points): from 8 s (4 steps) to 26 s (3 steps) on 16 vCPUs (Intel Xeon), summing to 81 s.", "r²SCAN+rVV10 single point with band energies, 3 runs (5 atoms, 72 k-points, bands at 60 k-points): 7 to 13 s each on 4 vCPUs (Intel Xeon), summing to 32 s.", "Together these used 24 vCPU-minutes."]}}